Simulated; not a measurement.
{"title": "Selective deposition: Ru(tmm)(CO)₃ [tricarbonyl(trimethylenemethane)ruthenium] on a layer of the inhibitor hexyne [3-hexyne] on hydroxylated monoclinic ZrO₂(-111), with 4.5 bridging OH per nm²", "layer": {"each_molecule_binds_by": "hexyne + H* → C₆H₁₁*", "molecules_in_the_full_cell": 4, "molecules_per_nm2": 3.0, "note": "The layer is taken as given here, whether or not it would form and last at a process's temperature."}, "notation": "A star marks what is bound to the surface, and an inhibitor's group is written as its formula in square brackets.", "series": [{"series": "Selective deposition: Ru(tmm)(CO)₃ [tricarbonyl(trimethylenemethane)ruthenium] on a layer of hexyne [3-hexyne] on each surface", "what_changes": "the surface"}, {"series": "Selective deposition: each precursor on a layer of hexyne [3-hexyne] on hydroxylated monoclinic ZrO₂(-111), with 4.5 bridging OH per nm²", "what_changes": "the precursor"}, {"series": "Selective deposition: Ru(tmm)(CO)₃ [tricarbonyl(trimethylenemethane)ruthenium] on a layer of each inhibitor on hydroxylated monoclinic ZrO₂(-111), with 4.5 bridging OH per nm²", "what_changes": "the inhibitor"}], "method": {"slab": "The slab was cut from the bulk crystal, with 3 trilayers, of which the lowest is held. Water was split on it, at places that were sought with the learned potential PET-MAD and ranked in r²SCAN+rVV10. Its back has the same ending, which is held too. Learned potentials proposed the layer's packing. For this record DFT relaxed all but the 45 held atoms of the slab's 190 (Zr₃₆C₂₄H₅₂O₇₈), in a periodic cell of 11.97 by 12.18 Å at 114° (1.33 nm²) that is 32.5 Å high. Those atoms and that height are the full layer's.", "dft": "Plane-wave PAW DFT, with a cutoff of 540 eV (around which the plane waves fade out), the Γ point alone, Gaussian smearing of 0.01 eV and a dipole correction. Each gas is one molecule in a box, at the same cutoff. Structures were converged on r²SCAN+rVV10's own forces, to 0.05 eV/Å, or at worst 0.1, unless a doubt says otherwise, by our optimiser, in which a learned potential only chooses the next point. Each energy is then a single point with a search for lower electronic states, magnetic ones included. The values in HSE06-D3(BJ), optB88-vdW, rev-vdW-DF2 and ωB97M-V are such single points on r²SCAN+rVV10's structures, and not those methods' own minima or saddles.", "search": "The structures were proposed by the potential PET-MAD (PET-MAD-S 1.6, learned from r²SCAN without spin), with D3(BJ) added. For binding, the whole precursor was dropped on the layer from up to 28 starts, and the lowest were briefly annealed with the layer. A reaction's own start counts as bound too, unless the potential's way in to it has a hump that would hinder it. A lower start behind such a hump is noted, or listed as a reaction if it binds by over 1.8 eV. Each search's energies count from the lowest, in DFT, of a few forms of the layer alone, among them any lower one that it had itself made. These reactions were searched, unless a note says otherwise: the sort that is fastest on the clean face and up to two others, at the roomiest places that the layer leaves, and the likeliest of a few sorts of attack on the inhibitor. For each, the precursor was lowered into the layer from up to 28 starts, held with its bonds half made, and annealed. The lowest structures were climbed to saddles, or scanned along those bonds. Where the top was low, the precursor was also drawn back out by stages, to look for a higher point on its way in. DFT then converged the best path's top and its products, but didn't follow the path between them. A saddle has a negative curvature in DFT along the reacting bonds, and may have soft unstable motions besides. Where none was reached, the top is a structure that springs held, without the springs' energy, which can lie above or below the true saddle. Where the way in has a top too, the values are for the one whose free energy at 500 K is estimated to be higher, and each rate takes whichever is higher by its own method and temperature. One search or more was repeated with springs that keep the face's reacting atoms or the attacked inhibitor in place, as its first path had strayed. That can also bar a real path, such as one that pulls an atom out of the face. A second learned potential also annealed some of the best structures, and its structure is used where DFT found that clearly lower. A lower pose or path, or another reaction altogether, may exist.", "states": "All of these are r²SCAN+rVV10's, unless a key names another method. An atom's number is its place in the cell, and a bonded neighbour is any atom within about 1.3 times the sum of the covalent radii, which at a saddle can be a mere contact. Energies count from the surface before the step, with any arriving gas far away. A slab's gap and edges are those of the whole thin slab at its k-points, surface states and underside included, so they aren't the material's own. The dipole is the whole cell's, and is positive where its positive end is on top. The room above a site is the mean distance to the inhibitors' nearest heavy atom from points 1.5, 3 and 4.5 Å above it, each counted up to 6 Å. Positions are those of the precursor and the atoms that hold it, with the vacuum along +z.", "rates": "Rates are by transition-state theory, from each named method's energies on r²SCAN+rVV10's structures, with a value for each temperature. The spread is the range of the methods' logarithms. rev-vdW-DF2 and optB88-vdW are close kin, so their agreement shows little. Gases are ideal, with their translation, rigid rotation, symmetry number and spin. Calculated vibrations are r²SCAN+rVV10's harmonic ones, of the whole molecule and of the surface's light atoms that it engages. A small imaginary one counts as real, and any under 50 cm⁻¹ is raised to that. Estimated vibrations come from a rule of ours, which turns a gas's rigid motions into soft vibrations and is fitted to calculated ones, so their prefactors are only typical ones. On 919 calculated states, most of them outside that fit, it misses the free energy's thermal part by 12% on average (about 13-fold in a rate at 280 °C), and by far more with bulky ligands, so it's shifted to match a like calculated state where there is one. For a bulky precursor that is bonded or reacting on an insulator's layer, that shift instead comes from fits of ours to how tightly its structure is held, made on about 4,000 calculated states. With each face left out in turn, they miss those states' thermal part by 5% on average (about threefold in a rate at 250 °C). They're less sure in the most crowded states, and at a top that is no saddle. Every site is taken to cover 0.2 nm², to match the calculated one, to ignore its neighbours and to trap each molecule that strikes it while it's empty. Desorption follows from that by detailed balance. “At once” marks a constant over kT/h, about 10¹³ s⁻¹, where this theory fails and no spread is given. A reaction's rate is how fast an unreacted site is converted for good, if that were its only reaction. A product can fall back until its by-product leaves, or until a further step uses it up, which is assumed to take a second. Only the time that a site spends unreacted is counted, so a rate can exceed that step's. The rate includes the wait for a molecule, so it can't exceed the collisions, and methods that all reach that limit may still differ on the barrier. Tunnelling, other conformers and a weakly bound molecule's free gliding are left out, so the spread isn't the whole error. These are single steps on an ideal face, and not rates of growth."}, "known_errors": ["This method's transition states missed our check against measurements: r²SCAN+rVV10 put 18 of 19, mostly of small molecules on silicon and metals, lower against the gas than experiments do, and was off by 0.38 eV on average (76% of their mean size, or 3.7 decades in a rate at 250 °C), and rev-vdW-DF2 by 0.30 eV (59%). A second check judged r²SCAN+rVV10's mean errors by pass marks that we fixed beforehand. Its measurements are mostly of small molecules, and its desorptions mostly of weakly bound ones, near 200 K. The 55 free-energy barriers to desorption from metals were 22% off, mostly too high, which passes, but is no better than guessing one value for all (rev-vdW-DF2 was 30% off, mostly too low, and misses). Without Au and Ag r²SCAN+rVV10's error is 32%, which would miss. The 31 on bare oxides and graphite were 18% off, which passes (rev-vdW-DF2 was 29% off, and misses). The 20 prefactors of desorption were 1.5 decades off, mostly too high, which only just passes, but is no better than guessing one value for all. The 16 free-energy barriers to a first reaction on metals were 26% off, mostly too low, which misses (rev-vdW-DF2 was 26% off, mostly too low, and misses). The 14 free-energy barriers to a layer's decomposition on metals were 51% off, mostly too high, which misses, and is no better than guessing one value for all (rev-vdW-DF2 was 50% off, and misses). The worst was four times too high, in a perfect layer that left its fragments no free site, and 3 more layers gave no value. The 10 chances that a precursor reacts at a collision were 4.2 decades off, too high in 8, which misses, and is no better than guessing one value for all (rev-vdW-DF2 was 4.0 decades off, too high in 8, and misses). About half of those references are our estimates from the dose that saturates a face, whereas the calculation is for its best site. The 12 chances that H₂ or CH₄ reacts at a collision with a metal were 1.6 decades off, too high in 12, which passes (rev-vdW-DF2 was 1.0 decades off, too high in 10, and passes). The 43 full layers' densities were 27% off, which misses. On metals the outcome was right for 42 of 43 molecules that react on heating, and 18 of 27 that leave whole, which misses. Another 5 of its slowest cases hadn't ended. No rate was checked for a precursor of Mo, Ru or Hf, on a native oxide, or for any precursor on a layer.", "The layer is one packing in a small periodic cell, on an ideal slab, and a missing molecule repeats in every cell. A real layer has a range of gaps, and boundaries and dirt, and can spread aside to make room. A co-reactant can also change it, as by hydrolysing a silane's remaining ligands. So these numbers don't say whether a real film grows. No barrier in a layer has been checked against a measurement.", "Forty cases on layers were searched again, from another seed and with twice the effort. In r²SCAN+rVV10, 76 bound states moved by 0.06 eV on average (5% of the binding), and three were lower by 0.2 to 0.9 eV. 126 reactions' tops moved by 0.15 eV (13% of their mean distance from the gas's level): 12 were lower by 0.2 to 1.3 eV, and 14 higher by 0.2 to 1.0. So the fastest rate at 250 °C moved over a hundredfold on 17 of 75 faces. Both searches share their potentials and their rules for sites, and can miss the same path.", "Outside the rates, energies are electronic ones, extrapolated to no smearing, with no zero-point, thermal or entropy terms and no spin–orbit coupling. They hold for this slab and coverage, and the slab's size wasn't varied for this case.", "These are calculated steps on ideal slabs, and no forecast of whether or where a film grows, even where the methods agree. A rule that we built on such steps called 22 of 50 published cases of selective deposition rightly (44%), where always saying “no selectivity” gets 25."], "on_the_full_layer": {"the_layer_alone": {"room_above_the_roomiest_site_Å": 2.4, "gap_eV": {"r²SCAN+rVV10": 3.04, "HSE06-D3(BJ)": 3.91}, "band_edges_from_the_vacuum_eV": {"r²SCAN+rVV10": {"highest_filled": -4.81, "lowest_empty": -1.77}, "HSE06-D3(BJ)": {"highest_filled": -5.3, "lowest_empty": -1.39}}, "dipole_e_Å": 0.25}, "binding": {"value": {"quantity": "adsorption energy of the whole precursor, which is negative where it binds", "eV": {"r²SCAN+rVV10": -0.47, "HSE06-D3(BJ)": -0.43, "optB88-vdW": -0.62, "rev-vdW-DF2": -0.37, "ωB97M-V": -0.52}, "agreement": "The slab's 5 methods with dispersion agree on the sign, and span 0.25 eV, or 53% of r²SCAN+rVV10's value."}, "held_by": "no bond or hydrogen bond, going by distances", "shortest_distances_Å": {"its O to an inhibitor's H": 2.44}, "height_of_its_Ru_above_the_undisturbed_layer's_highest_heavy_atom_Å": 2.4, "bader_charge_of_the_bound_molecule_e": -0.01}, "reactions": [{"sort": "addition of the face's O–H to its tmm ligand and its Ru", "equation": "O–H* + Ru(tmm)(CO)₃ → O–Ru(CO)₃(tmm·H)*"}, {"sort": "loss of its CO to the gas", "equation": "Ru(tmm)(CO)₃ → Ru(tmm)(CO)₂* + CO"}], "not_searched": ["No attack on the inhibitor was searched, since none of the usual sorts suits it and this precursor.", "The clean face's reaction Ru(tmm)(CO)₃ → RuC₇H₆O₃*, with new covalent bonds wasn't searched here."], "rates": {"celsius": [150, 250, 350], "gas_pressure_Pa": 10, "log10_collisions_with_a_site_per_second": [4.2, 4.2, 4.1], "the_whole_molecule": {"vibrations": "estimated", "entropy_of_adsorption_J_per_mol_K_at_250_C_and_1_bar": -184, "desorption": {"log10_rate_constant_per_second": {"r²SCAN+rVV10": ["at once", "at once", "at once"], "rev-vdW-DF2": ["at once", "at once", "at once"], "optB88-vdW": [11.5, 12.6, "at once"], "HSE06-D3(BJ)": ["at once", "at once", "at once"], "ωB97M-V": [12.7, "at once", "at once"]}}, "log10_share_of_sites_taken_if_it_did_not_react": {"r²SCAN+rVV10": [-9.1, -10.0, -10.6], "rev-vdW-DF2": [-10.3, -10.9, -11.3], "optB88-vdW": [-7.2, -8.5, -9.3], "HSE06-D3(BJ)": [-9.5, -10.3, -10.8], "ωB97M-V": [-8.5, -9.5, -10.1], "spread": [3.1, 2.4, 2.0]}}, "reactions": [{"equation": "O–H* + Ru(tmm)(CO)₃ → O–Ru(CO)₃(tmm·H)*"}, {"equation": "Ru(tmm)(CO)₃ → Ru(tmm)(CO)₂* + CO"}]}}, "on_the_layer_with_one_molecule_missing": {"the_layer_alone": {"room_above_the_roomiest_site_Å": 3.5, "gap_eV": {"r²SCAN+rVV10": 2.96, "HSE06-D3(BJ)": 3.81}, "band_edges_from_the_vacuum_eV": {"r²SCAN+rVV10": {"highest_filled": -4.94, "lowest_empty": -1.99}, "HSE06-D3(BJ)": {"highest_filled": -5.43, "lowest_empty": -1.62}}, "dipole_e_Å": 0.06}, "binding": {"value": {"quantity": "adsorption energy of the whole precursor, which is negative where it binds", "eV": {"r²SCAN+rVV10": -0.67, "HSE06-D3(BJ)": -0.57, "optB88-vdW": -0.76, "rev-vdW-DF2": -0.38}, "agreement": "The slab's 4 methods with dispersion agree on the sign, and span 0.38 eV, or 57% of r²SCAN+rVV10's value."}, "held_by": "bonding of its O to the face's Zr", "shortest_distances_Å": {"its O to the face's Zr": 2.72}, "height_of_its_Ru_above_the_undisturbed_layer's_highest_heavy_atom_Å": -0.7, "bader_charge_of_the_bound_molecule_e": -0.03, "changes_among_the_surface's_own_bonds": "Zr103–C144 parted", "notes_on_the_results": {"doubts": ["The search met a form of the layer that lies 0.20 eV below the one that it was given, and its energies count from that."]}}, "reactions": [{"sort": "addition of the face's O–H to its tmm ligand and its Ru", "equation": "O–H* + Ru(tmm)(CO)₃ → O–Ru(CO)₃(tmm·H)*"}, {"sort": "loss of its CO to the gas", "equation": "Ru(tmm)(CO)₃ → Ru(tmm)(CO)₂* + CO"}], "not_searched": ["No attack on the inhibitor was searched, since none of the usual sorts suits it and this precursor.", "The clean face's reaction Ru(tmm)(CO)₃ → RuC₇H₆O₃*, with new covalent bonds wasn't searched here."], "rates": {"celsius": [150, 250, 350], "gas_pressure_Pa": 10, "log10_collisions_with_a_site_per_second": [4.2, 4.2, 4.1], "the_whole_molecule": {"vibrations": "estimated", "entropy_of_adsorption_J_per_mol_K_at_250_C_and_1_bar": -186, "desorption": {"log10_prefactor_per_second_at_250_C": 17.7, "arrhenius_activation_energy_eV_at_250_C": {"r²SCAN+rVV10": 0.57, "optB88-vdW": 0.66}, "log10_rate_constant_per_second": {"r²SCAN+rVV10": [10.8, 12.2, 13.0], "rev-vdW-DF2": ["at once", "at once", "at once"], "optB88-vdW": [9.7, 11.3, 12.3], "HSE06-D3(BJ)": [12.0, "at once", "at once"]}}, "log10_share_of_sites_taken_if_it_did_not_react": {"r²SCAN+rVV10": [-6.6, -8.0, -8.9], "rev-vdW-DF2": [-10.1, -10.8, -11.2], "optB88-vdW": [-5.5, -7.1, -8.2], "HSE06-D3(BJ)": [-7.8, -8.9, -9.7], "spread": [4.6, 3.7, 3.0]}}, "reactions": [{"equation": "O–H* + Ru(tmm)(CO)₃ → O–Ru(CO)₃(tmm·H)*"}, {"equation": "Ru(tmm)(CO)₃ → Ru(tmm)(CO)₂* + CO"}]}}, "notes_on_the_results": {"doubts": ["Every OH bridges two Zr, whereas half of those on the like face of HfO₂ are terminal, so the two differ in their sites as well as their cation."]}, "run_times": ["annealing of the layer with the learned potential PET-MAD and D3(BJ), 2 runs (174 to 190 atoms): 828 to 1,323 s each on 16 vCPUs (Intel Xeon).", "search for the precursor's poses on the layer with the learned potential PET-MAD and D3(BJ), 2 runs (191 to 207 atoms): 770 to 1,096 s each on 16 vCPUs (AMD EPYC, Intel Xeon).", "search for the precursor's reaction in the layer with the learned potential PET-MAD and D3(BJ), 5 runs (191 to 207 atoms): 2,196 to 4,900 s each on 16 vCPUs (AMD EPYC, Intel Xeon).", "r²SCAN+rVV10 relaxation of a molecule in the DFT code, with the learned potential PET-MAD choosing the steps, 2 runs (2 to 17 atoms): 14 to 42 s each on 8 vCPUs (AMD EPYC).", "r²SCAN+rVV10 single point of a molecule in the DFT code, with a search for lower electronic states, 2 runs (2 to 17 atoms): 18 to 45 s each on 8 vCPUs (AMD EPYC).", "r²SCAN+rVV10 relaxation, with the learned potential PET-MAD choosing the steps, 17 runs (174 to 207 atoms): 24 to 1,338 s each on 16 vCPUs (AMD EPYC, Intel Xeon).", "anneals by molecular dynamics, and relaxations with a learned potential, and not DFT, 7 runs (191 to 207 atoms): 106 to 187 s each on one shared H100.", "r²SCAN+rVV10 single point, with a search for lower electronic states, 12 runs (174 to 207 atoms): 199 to 907 s each on 16 vCPUs (AMD EPYC, Intel Xeon).", "r²SCAN+rVV10 search for a saddle in the DFT code, with the learned potential PET-MAD choosing the steps, 5 runs (191 to 207 atoms): 156 to 508 s each on 16 vCPUs (AMD EPYC, Intel Xeon).", "r²SCAN+rVV10 held relaxation, with the learned potential PET-MAD choosing the steps (207 atoms): 442 s on 16 vCPUs (Intel Xeon).", "rev-vdW-DF2 single point, with a search for lower electronic states, 2 runs (174 to 190 atoms): 81 to 140 s each on 16 vCPUs (Intel Xeon).", "optB88-vdW single point, with a search for lower electronic states, 2 runs (174 to 190 atoms): 105 to 194 s each on 16 vCPUs (Intel Xeon).", "HSE06-D3(BJ) single point, with a search for lower electronic states, 2 runs (174 to 190 atoms): 625 to 1,274 s each on 16 vCPUs (AMD EPYC, Intel Xeon).", "ωB97M-V single point, with a search for lower electronic states (190 atoms): 4,751 s on 16 vCPUs (Intel Xeon).", "rev-vdW-DF2 single point of a molecule in the DFT code, with a search for lower electronic states, 2 runs (2 to 17 atoms): 12 to 36 s each on 8 vCPUs (AMD EPYC).", "optB88-vdW single point of a molecule in the DFT code, with a search for lower electronic states, 2 runs (2 to 17 atoms): 10 to 38 s each on 8 vCPUs (AMD EPYC).", "HSE06-D3(BJ) single point of a molecule in the DFT code, with a search for lower electronic states (17 atoms): 16 s on one H200.", "ωB97M-V single point of a molecule in the DFT code, with a search for lower electronic states (17 atoms): 24 s on one H200.", "rev-vdW-DF2 single points on 4 structures in the DFT code, with a search for lower electronic states (207 atoms): 475 s on 16 vCPUs (Intel Xeon).", "optB88-vdW single points on 4 structures in the DFT code, with a search for lower electronic states (207 atoms): 528 s on 16 vCPUs (Intel Xeon).", "HSE06-D3(BJ) single points on 4 structures in the DFT code, with a search for lower electronic states (207 atoms): 4,889 s on 16 vCPUs (Intel Xeon).", "ωB97M-V single points on 4 structures in the DFT code, with a search for lower electronic states (207 atoms): 12,134 s on 16 vCPUs (Intel Xeon).", "HSE06-D3(BJ) single point of a molecule in the DFT code, with a search for lower electronic states (2 atoms): 11 s on 8 vCPUs (AMD EPYC).", "rev-vdW-DF2 single points on 6 structures in the DFT code, with a search for lower electronic states (191 atoms): 1,474 s on 16 vCPUs (Intel Xeon).", "optB88-vdW single points on 6 structures in the DFT code, with a search for lower electronic states (191 atoms): 1,261 s on 16 vCPUs (Intel Xeon).", "HSE06-D3(BJ) single points on 6 structures in the DFT code, with a search for lower electronic states (191 atoms): 8,073 s on 16 vCPUs (Intel Xeon).", "r²SCAN+rVV10 force constants by finite differences in the DFT code, 3 runs (174 to 191 atoms): 364 to 2,195 s each on 16 vCPUs (Intel Xeon).", "r²SCAN+rVV10 force constants by finite differences in the DFT code (17 atoms): 810 s on 8 vCPUs (AMD EPYC)."]}